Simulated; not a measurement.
{"fragment": "O", "formula": "O", "face": "Ir(211)", "about": "Part of a network of reactions for the thermal atomic layer deposition of Ir on itself. The slab was cut from the crystal at rev-vdW-DF2's lattice (a = 3.859 Å), and is 8.5 Å thick, with its lowest 50% of atoms held. It has (111) terraces three atoms wide, between (100) steps. In rev-vdW-DF2's tests of this slab with Cl, CO and an adatom, a finer k-mesh than the energies' moved an energy of adsorption by up to 0.008 eV (0.4%), a wider cell (where the site was the same) by 0.009 eV (0.5%), and more held layers by 0.02 eV (1.2%), where the percentages are of those energies' mean size.", "method": "Plane-wave PAW DFT. rev-vdW-DF2 made the structures and vibrations, from starts that learned potentials proposed, and r²SCAN+rVV10, optB88-vdW and RPBE are single points on those structures. optB88-vdW is close kin to rev-vdW-DF2, so their agreement shows little, and RPBE has no dispersion, so it binds large fragments too weakly. A star marks what is adsorbed. Each fragment is alone in its cell on a clean face, where a film that grows is crowded and rough. Energies are electronic, with no zero-point energy unless they say so. The slab is Ir72, with its lowest 36 atoms held, in a cell of 1.09 nm² by 22.5 Å, with a dipole correction. Its k-mesh is 2×2 shifted for structures and 3×3 shifted for energies, which are extrapolated from a Gaussian smearing of 0.2 eV. Each energy had a search for lower electronic states. rev-vdW-DF2's also tested for a magnet, and the other methods have spin only where it found one. Free molecules and solids were relaxed in rev-vdW-DF2 too, in cells and meshes of their own, and each method has one cutoff for them and the slab. Atoms count as bonded within 1.22 times the sum of their covalent radii plus 0.1 Å, and hollows of different stacking aren't told apart. Wavenumbers are with the slab held still, so by the reduced mass the stretch of a bond to one of its atoms is too low, by up to about half where that atom is much the lighter.", "search": "The learned potential PET-MAD relaxed 32 starts, which were made by docking it at random sites. Another learned potential relaxed 48 more starts. DFT relaxed 2 of the proposed structures.", "known_errors": ["Against 9 binding energies of H, O and small molecules on Ru, Rh and Ir, derived from measurements, the mean absolute error was 0.33 eV (29% of the mean size) in rev-vdW-DF2, 0.49 (43%) in r²SCAN+rVV10, 0.33 (29%) in optB88-vdW and 0.29 (25%) in RPBE. In rev-vdW-DF2, all of them were too strong. RPBE's error is mostly that of NH₃ and two alkanes, which it binds too weakly or not at all. In rev-vdW-DF2, 7 differences between them of over 0.2 eV (0.61 on average) were 25% off, and 100% had the right sign. So rev-vdW-DF2 missed our pass mark (0.2 eV and 25%, with differences under 50% off and 85% right in sign). Trends between faces are barely tested. No measured case had a halogen, a precursor or a large ligand, or was on Mo or a compound.", "A random 75 early fragments were searched again, about three times as hard and from another seed. In rev-vdW-DF2 that found a state over 0.1 eV lower (3% of a mean formation energy) in 6 of them, by at most 0.8 eV. The larger ones among them had had about 50 to 65 starts on PET-MAD, where later ones have 112."], "formation_energy_eV": {"reaction": "H2O(g) → O* + H2(g)", "rev-vdW-DF2": -0.2, "r²SCAN+rVV10": -0.23, "optB88-vdW": -0.26, "RPBE": 0.08, "range": "0.34 eV, 177% of their mean size (0.06 eV without RPBE)", "signs": "differ, but only by RPBE's"}, "in_rev-vdW-DF2": {"bonded": "O to 2 Ir", "bonds_to_the_slab_Å": {"O1–Ir(s)": [1.92, 1.92]}, "bader_charge_e": -0.75, "work_function_eV": {"clean": 5.53, "with_it": 5.7}, "d_band_centre_of_the_bonded_atoms_when_clean_eV": -1.9, "largest_move_of_a_slab_atom_Å": 0.13, "wavenumbers_cm-1": "160 423 551", "structure_Å": "O1 0.00 0.00 1.36; Ir(s) -1.27 0.70 0.10; Ir(s) 0.94 -1.10 0.10"}, "run_times": ["a search for a fragment's poses with the learned potential PET-MAD (73 atoms): 37 s on 16 vCPUs (AMD EPYC).", "relaxations with a learned potential, and not DFT (73 atoms): 3 s on one shared H100.", "rev-vdW-DF2 relaxation of a slab, 3 runs (72 to 73 atoms): 37 to 171 s each on 16 vCPUs (AMD EPYC, Intel Xeon).", "rev-vdW-DF2 single point on a slab, with a search for lower electronic states, 3 runs (72 to 73 atoms): 26 to 293 s each on 16 vCPUs (AMD EPYC).", "r²SCAN+rVV10 single point on a slab, with a search for lower electronic states, 2 runs (72 to 73 atoms): 165 to 170 s each on 16 vCPUs (AMD EPYC).", "optB88-vdW single point on a slab, with a search for lower electronic states, 2 runs (72 to 73 atoms): 40 to 47 s each on 16 vCPUs (AMD EPYC).", "RPBE single point on a slab, with a search for lower electronic states, 2 runs (72 to 73 atoms): 47 to 56 s each on 16 vCPUs (AMD EPYC).", "rev-vdW-DF2 force constants of an adsorbate by finite differences in the DFT code (73 atoms): 81 s on 16 vCPUs (AMD EPYC)."]}